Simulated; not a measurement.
{"formula": "CsPbI2Br", "space_group": "Pnma", "property": "the gap and the moments in a hybrid functional", "method": {"name": "a hybrid functional, starting from the crystal as relaxed in r²SCAN+rVV10", "program": "dft", "settings": {"hybrid": "r2SCANh"}, "run_in": "r²SCANh", "as_run": ["The DFT code calculated the crystal as relaxed in r²SCAN+rVV10, with no atom moved, in r²SCANh, which has 10% exact exchange at every range, with the rest of exchange and correlation from r²SCAN."], "in_general": "Bands and any moments are made self-consistent in the hybrid from the ground state's magnetic order, with atoms held and without spin–orbit coupling. The less a crystal screens, the more exact exchange it needs. In our tests against 125 nonmagnetic solids' measured gaps, HSE06 was mostly nearer where PBE0 gave under 5 eV, which averaged 0.5 too wide. PBE0 was nearer above. Beyond 6.5 eV both fell short. The DFT code gives the levels and the moments, and our own scripts find the band edges among them.", "caveats": ["Spin–orbit coupling, which is left out, may narrow this gap. In our tests on 186 insulators with lead, pooled over methods from PBE and r²SCAN to hybrids and G₀W₀, it took 0.3 eV off the gap in the median, and up to 1.4.", "The real perovskite has I and Br mixed. This is an ordered model of it."]}, "notes": ["The DFT code calculated the crystal as relaxed in r²SCAN+rVV10, with no atom moved, in r²SCANh, which has 10% exact exchange at every range, with the rest of exchange and correlation from r²SCAN."], "structure": {"cell": {"a": 8.96, "b": 11.59, "c": 8.555}, "sites": [["Cs", "4c", 0.0803, 0.25, 0.5038], ["Pb", "4a", 0, 0, 0], ["I", "8d", 0.2025, 0.5485, 0.6979], ["Br", "4c", 0.4802, 0.25, 0.5877]], "relaxed_in": "r²SCAN+rVV10", "starting_structure": "a guess, made by putting Br on a third of the I sites of the black orthorhombic CsPbI3 from the Crystallography Open Database"}, "values": {"band_gap_by_r²SCANh_in_eV": 2.57}, "notes_on_the_results": {"notes": ["Band gap (r²SCANh): 2.57 eV, direct, at Γ. Spin–orbit coupling, which is left out, may narrow this gap. In our tests on 186 insulators with lead, pooled over methods from PBE and r²SCAN to hybrids and G₀W₀, it took 0.3 eV off the gap in the median, and up to 1.4. r²SCAN+rVV10's own gap is 2.13 eV, and direct."]}, "run_times": {"this_calculation": ["r²SCANh single point with band energies (20 atoms, 12 k-points, bands at 2 k-points): 53 s on 32 vCPUs (AMD EPYC)."]}}